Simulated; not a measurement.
{"formula": "Rb2AcSbTe4", "space_group": "P2/m", "property": "effective masses", "method": {"name": "r²SCAN+rVV10 without spin–orbit coupling or phonons, as the bare bands' conductivity masses, averaged over each edge's carriers at 300 K", "program": "The DFT code and BoltzTraP2 26.3.1", "known_error": "In our tests against HSE06 with spin–orbit coupling, r²SCAN's mean masses were 8% off for the electrons of 12 semiconductors and 13% off for the holes of nine, which were mostly too light."}, "notes": ["A carrier's mass is the harmonic mean over directions.", "The distance to the next band is the least at one k-point, among the states within 0.1 eV of the edge.", "Spin–orbit coupling on its heavy atoms can change the masses markedly.", "Coordinates of k are in the reciprocal axes of the conventional cell.", "The remaining notes are on the crystal's structure and ground state.", "The gap in r²SCAN+rVV10 is typically 20 to 30% too narrow, by our tests.", "With spin–orbit coupling a gap in r²SCAN+rVV10 is usually too narrow, so it needn't be nearer the real one than the gap without."], "caution": "Some of these results are doubtful; see the notes after them.", "structure": {"cell": {"a": 8.13, "b": 4.673, "c": 8.874, "beta": 107.66}, "sites": [["Rb", "1a", 0, 0, 0], ["Rb", "1e", 0.5, 0.5, 0], ["Ac", "1f", 0, 0.5, 0.5], ["Sb", "1g", 0.5, 0, 0.5], ["Te", "2m", 0.2547, 0, 0.7124], ["Te", "2n", 0.2819, 0.5, 0.2967]], "relaxed_in": "r²SCAN+rVV10", "starting_structure": "a calculated one from the Alexandria database"}, "values": {"electron_mass_mₑ": 0.28, "electron_masses_by_direction_mₑ": {"along b": 0.14, "at 4° from the normal to the bc plane": 0.44, "at 4° from c": 0.65}, "electron_density_of_states_mass_mₑ": 0.38, "effective_density_of_conduction_states_at_300_K_per_cm3": 5.8e+18, "conduction_bottom_at": "zone-boundary point k = (0.5, 0, 0)", "distance_to_the_next_conduction_band_eV": 0.92, "hole_mass_mₑ": 1.3, "hole_masses_by_direction_mₑ": {"along a": 0.6, "along b": 1.5, "normal to the ab plane": 42}, "hole_density_of_states_mass_mₑ": 4.2, "effective_density_of_valence_states_at_300_K_per_cm3": 2.1e+20, "valence_top_at": "zone-boundary point k = (0, 0.5, 0)", "distance_to_the_next_valence_band_eV": 0.04}, "ground_state": {"method": "r²SCAN+rVV10", "program": "dft", "energy_above_hull_meV_per_atom": 29, "magnetic_order": "none"}, "notes_on_the_results": {"notes": ["With spin–orbit coupling the valence top is at Γ, so the holes' masses may differ from these."]}, "run_times": {"this_property": ["r²SCAN+rVV10 single point with band energies, 6 runs (8 atoms, 32 k-points): from 11 s (bands at 52 k-points) to 64 s (bands at 320 k-points) on 16 vCPUs (Intel Xeon), summing to 3.9 min.", "BoltzTraP2, band interpolation and Boltzmann transport (8 atoms, 5 bands, 803 irreducible k-points): 34 s on 4 vCPUs (AMD EPYC).", "Together these used 64 vCPU-minutes."]}}